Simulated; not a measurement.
{"formula": "Ag2Zn4Al", "space_group": "R-3m", "property": "orbital make-up of the electronic states", "method": {"name": "r²SCAN, with Löwdin's projections of the states", "program": "our DFT code", "known_error": "In our tests on 61 crystals, our DFT code and VASP agreed within 0.05 eV on a centre and 1 point on a share nine times in ten, but another choice of orbitals often changes a share by 10 to 60% of itself, and typically moves a centre by 0.1 eV, or by 0.3 for an early metal's d and 0.7 for a metal's p."}, "notes": ["Our DFT code projects the states on free atoms' orbitals, made orthogonal by Löwdin's method, and our own script averages over energy, so counts and shares are approximate.", "A shell's centre is the mean energy of the middle 80% of its filled states, over all its element's atoms, and its marks are the means around their 10% and 90% points. Its count includes its share of the bonds, so a formally empty shell has one too.", "In our tests against measurement (in arXiv:1505.05245 and arXiv:2007.11150), r²SCAN put the d states of Zn and Cd 1.6 to 3.2 eV too high.", "Energies are from the Fermi level, and states are counted down to −12 eV, or −17 for Zn 3d and Al 3p. A shell may have gaps between its marks, so its centre is a mean and needn't be a level. Weight in a distant band can pull a mark far out, and the centre too.", "Densities of states are of both spins, and are converged to about 5%, except beside narrow peaks and in dips. Those at the Fermi level are averaged over about 0.1 eV, so beside a steep edge they take in its tail."], "caution": "Some of these results are doubtful; see the notes after them.", "structure": {"cell": {"a": 2.811, "c": 48.61}, "sites": [["Ag", "6c", 0, 0, 0.2345], ["Zn", "6c", 0, 0, 0.1447], ["Zn", "6c", 0, 0, 0.2881], ["Al", "3a", 0, 0, 0]], "relaxed_in": "r²SCAN", "starting_structure": "a calculated one from the Alexandria database"}, "values": {"filled_shells": {"Ag 4d": {"electrons_per_atom": 9.9, "centre_eV": -5.29, "lower_mark_eV": -6.7, "upper_mark_eV": -4.0}, "Zn 3d": {"electrons_per_atom": 10.0, "centre_eV": -7.84, "lower_mark_eV": -8.3, "upper_mark_eV": -7.3}, "Al 3p": {"electrons_per_atom": 2.7, "centre_eV": -4.6, "lower_mark_eV": -8.9, "upper_mark_eV": -0.9}}, "states_at_the_fermi_level_per_eV_per_atom": 0.32, "mean_states_per_eV_per_atom_in_ranges_from_the_fermi_level": {"−1.5 to 0 eV": 0.27, "−0.3 to 0 eV": 0.32, "0 to 0.3 eV": 0.27, "0 to 1.5 eV": 0.29}, "shares_at_the_fermi_level_percent": {"Al 3p": 14, "Ag 4d": 3, "Zn 3d": 2, "the rest": 81}, "states_at_the_fermi_level_per_eV_per_atom_of_its_element": {"Ag 4d": 0.037, "Zn 3d": 0.009, "Al 3p": 0.31}}, "ground_state": {"method": "r²SCAN", "program": "our DFT code", "energy_above_hull_meV_per_atom": 117, "magnetic_order": "none"}, "notes_on_the_results": {"notes": ["Within 1.5 eV of the Fermi level the density of states, per eV and atom and averaged over about 0.1 eV, is highest (0.34) at +0.80 eV. Within 1.5 eV of the Fermi level it is lowest (0.21) at −0.70 eV.", "The rest of the states lies in shells that aren't named, such as most elements' outer s, or in no orbital, as between the atoms. At the Fermi level it is so large that the named shells are a poor description. Most metals' empty p shells aren't projected on, so their neighbours' counts and shares take in part of that weight."]}, "run_times": {"this_property": ["Our DFT code, r²SCAN single point with density of states (7 atoms, 14×14×14 k-mesh, 27×27×27 k-mesh for the density of states): 46 s on 16 vCPUs (AMD EPYC)."]}}